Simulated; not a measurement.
{"formula": "Er6Co2Ga", "space_group": "Immm", "property": "orbital make-up of the electronic states", "method": {"name": "r²SCAN, with Löwdin's projections of the states", "program": "our DFT code", "known_error": "In our tests on 61 crystals, our DFT code and VASP agreed within 0.05 eV on a centre and 1 point on a share nine times in ten, but another choice of orbitals often changes a share by 10 to 60% of itself, and typically moves a centre by 0.1 eV, or by 0.3 for an early metal's d and 0.7 for a metal's p."}, "notes": ["Our DFT code projects the states on free atoms' orbitals, made orthogonal by Löwdin's method, and our own script averages over energy, so counts and shares are approximate.", "A shell's centre is the mean energy of the middle 80% of its filled states, over all its element's atoms, and its marks are the means around their 10% and 90% points. Its count includes its share of the bonds, so a formally empty shell has one too.", "Energies are from the Fermi level, and states are counted down to −12 eV, or −17 for Er 5d, Ga 4s and Ga 4p. A shell may have gaps between its marks, so its centre is a mean and needn't be a level. Weight in a distant band can pull a mark far out, and the centre too.", "Densities of states are of both spins, and are converged to about 5%, except beside narrow peaks and in dips. Those at the Fermi level are averaged over about 0.1 eV, so beside a steep edge they take in its tail.", "The rest of the states lies in shells that aren't named, such as most elements' outer s, or in no orbital, as between the atoms. Most metals' empty p shells aren't projected on, so their neighbours' counts and shares take in part of that weight.", "The d shell of Er is wide enough to take in part of the neighbours' states, so its weight in the filled states and at the Fermi level can be too high.", "The remaining notes are on the crystal's structure and ground state.", "Er is calculated as trivalent, with its 4f electrons held in the core, so their moment and levels are left out. Its PAW file is pslibrary's, regenerated with an added f projector that was set by agreement with VASP.", "r²SCAN puts the magnetic metals Cr, Fe and Co too low in energy beside many of their compounds, so one that has been made can seem unstable, most of all where that element is among its competing phases.", "r²SCAN can give a metal moments that are too large, or that the real one lacks, and can choose the wrong order."], "caution": "The crystal's structure or ground state is in some doubt; see the notes after the results.", "values": {"filled_shells": {"Er 5d": {"electrons_per_atom": 2.1, "centre_eV": -1.61, "lower_mark_eV": -3.5, "upper_mark_eV": -0.3}, "Co 3d": {"electrons_per_atom": 7.9, "centre_eV": -1.79, "lower_mark_eV": -2.9, "upper_mark_eV": -0.7}, "Ga 4s": {"electrons_per_atom": 1.2, "centre_eV": -6.23, "lower_mark_eV": -7.0, "upper_mark_eV": -3.6}, "Ga 4p": {"electrons_per_atom": 2.6, "centre_eV": -1.73, "lower_mark_eV": -3.6, "upper_mark_eV": -0.5}}, "states_at_the_fermi_level_per_eV_per_atom": 0.69, "mean_states_per_eV_per_atom_in_ranges_from_the_fermi_level": {"−1.5 to 0 eV": 1.1, "−0.3 to 0 eV": 0.73, "0 to 0.3 eV": 0.56, "0 to 1.5 eV": 0.99}, "shares_at_the_fermi_level_percent": {"Er 5d": 59, "Co 3d": 22, "Ga 4p": 5, "the rest": 14}, "states_at_the_fermi_level_per_eV_per_atom_of_its_element": {"Er 5d": 0.61, "Co 3d": 0.68, "Ga 4s": 0.027, "Ga 4p": 0.3}}, "structure": {"cell": {"a": 9.224, "b": 9.359, "c": 9.703}, "sites": [["Er", "8l", 0, 0.2957, 0.2308], ["Er", "8m", 0.1993, 0, 0.182], ["Er", "8n", 0.2847, 0.316, 0], ["Co", "4g", 0, 0.1218, 0], ["Co", "4i", 0, 0, 0.3878], ["Ga", "2b", 0, 0.5, 0.5], ["Ga", "2d", 0.5, 0, 0.5]], "relaxed_in": "r²SCAN", "starting_structure": "a calculated one from the Materials Project"}, "ground_state": {"method": "r²SCAN", "program": "our DFT code", "energy_above_hull_meV_per_atom": 15, "magnetic_order_without_4f_moments": "ferrimagnetic", "kind_of_order_is_decided_in_this_method": false}, "notes_on_the_results": {"notes": ["Within 1.5 eV of the Fermi level the density of states, per eV and atom and averaged over about 0.1 eV, is highest (1.44) at +1.40 eV. Within 1.5 eV of the Fermi level it is lowest (0.51) at +0.20 eV.", "The remaining notes are on the crystal's structure and ground state.", "The magnetic order is undecided, since the lowest states are too close to rank with confidence."]}, "run_times": {"this_property": ["Our DFT code, r²SCAN single point with density of states (18 atoms, 6×6×6 k-mesh, 10×10×10 k-mesh for the density of states, spin-polarised): 4.1 min on 16 vCPUs (AMD EPYC)."]}}